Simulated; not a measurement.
{"formula": "Ca2Au6Sn", "space_group": "P-3m1", "property": "optical response and colour of a metal", "method": {"name": "r²SCAN", "program": "dft", "known_error": "In our tests on 21 metals, its reflectance near 633 nm missed the measured one by 4 percentage points in the median, but by 19 to 28 in copper, TiN and AuAl₂, and in an earlier test by 38 in VN."}, "notes": ["The spectrum is that of independent particles, without local fields or spin–orbit coupling. The free electrons' damping isn't calculated, but taken as 0.1 eV. The transitions between bands are smeared by 0.1 eV, and their lifetimes, which would smooth peaks and dips, are left out.", "A reflectance is a flat surface's at normal incidence, and the colour is that of its mirror reflection in daylight. They and ε are means over polarisations. The film is free-standing and has that mean ε, and the sunlight is AM1.5G. The sphere is far smaller than the wavelength, and a value for a range is a mean over photon energy.", "r²SCAN puts the filled d bands of Au too high, so any transitions from them begin too low, in a true metal by some tenths of an eV.", "The lowest plasmon is taken as the first energy at which ε₁ rises through zero with an ε₂ under 2, or under 5 if that zero is sharp. The strongest peak of energy loss can lie far higher. Over 8 eV ε₁ often grazes zero, so the plasmon can be many eV wide, and another zero could have counted. Its energy hasn't been tested against measurement."], "structure": {"cell": {"a": 6.352, "c": 5.568}, "sites": [["Ca", "2d", "1/3", "2/3", 0.167], ["Au", "6i", 0.1871, 0.8129, 0.676], ["Sn", "1a", 0, 0, 0]], "relaxed_in": "r²SCAN", "starting_structure": "a calculated one from the Alexandria database"}, "values": {"unscreened_plasma_energy_of_free_electrons_eV": 5.11, "least_unscreened_plasma_energy_over_polarisations_eV": 3.88, "polarisation_of_plasmon_and_onset": "across c", "lowest_plasmon_eV": 9.56, "interband_onset_eV": null, "reflectance_percent": {"450 nm": 64, "550 nm": 71, "633 nm": 72, "650 nm": 72}, "permittivity_at_633_nm": {"ε1": -15, "ε2": 17}, "interband_ε2": {"0.5 eV": 50, "0.75 eV": 58, "1 eV": 48, "1.25 eV": 40, "1.5 eV": 29, "2 eV": 16, "3 eV": 6.1, "5 eV": 5.5}, "plasmonic_quality_−ε1/ε2_at_633_nm": 0.87, "colour_CIELAB": {"L*": 87, "a*": -1, "b*": 5, "C*": 5}, "sunlight_absorbed_by_an_opaque_piece_percent": 30, "daylight_through_a_10_nm_film_percent": 28, "width_of_hyperbolic_range_eV": 0.0, "absorption_of_a_small_sphere_in_water_um2_per_um3": {"400 to 700 nm": 23, "700 to 1350 nm": 3.5}, "mean_interband_ε2_from_800_to_2500_nm": 46}, "ground_state": {"method": "r²SCAN", "program": "dft", "energy_above_hull_meV_per_atom": 6, "magnetic_order": "none"}, "notes_on_the_results": {"notes": ["The free electrons' plasma energy is 5.11 eV (5.6 across c and 3.9 along c). The plasmon is given for light polarised across c, where the crystal conducts best. That polarisation's ε₁ first rises through zero at 7.55 eV, but with an ε₂ of 2.4 that is too damped to count as a plasmon. With such a loss a zero counts only if its width is under a fifth of its energy, and this one's width is more than that energy. The lowest zero that is sharp, or has little loss, is the plasmon at 9.56 eV.", "Up to 8 eV, the mean ε₂ of the transitions between bands has a local peak of 59 at 0.7 eV. For light polarised across c, the ε₂ of the transitions between bands is already over 1 at 0.3 eV, the lowest energy that is looked at, so no onset is given. A clear window, in which it stays under 1 just above the plasmon, is looked for only where the plasmon lies under 5 eV.", "The absorption of a small sphere of it in water has no strong, clear peak between 0.5 and 5 eV, but rises to 74 μm² per μm³ by 5 eV. The sphere's plasmon needs ε₁ near −3.5 and a small ε₂.", "From 3.79 eV to 5.39 eV, ε₁ is negative for one polarisation and positive for another, and that is the widest of several such stretches. But to count as hyperbolic it has to be larger in size than ε₂ in both, and no such range is 0.05 eV wide. Within that stretch it comes nearest at 4.15 eV, where ε is −1.3 + 5.1i across c and 1.2 + 4.7i along c."]}, "run_times": {"this_property": ["r²SCAN single point with independent-particle optics (9 atoms, 384 k-points, 143 bands, k·p interpolation between the k-points): 2.1 min on 4 vCPUs (AMD EPYC)."]}}